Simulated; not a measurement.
{"formula": "CsSnS3", "space_group": "P-1", "property": "vacancy", "of": {"defect": "Cs vacancy", "charge": 0}, "method": {"name": "r²SCAN+rVV10 supercell, relaxed in a fixed cell", "program": "dft", "known_error": "In 25 pure metals the vacancy's energy was 0.3 eV from the measured one on average and up to 1.1 eV off, and five vacancies other than O's in compounds with a gap were 0.2 to 1.1 eV too low; no alloy or metallic compound was checked, and of magnetic compounds only two oxides, whose O vacancies were 0.3 and 0.9 eV too high."}, "notes": ["It is in a supercell of 60 atoms that repeats every 12.4 Å.", "In the compound the chemical potential of Cs is at most its element's, and wherever it is lower, the vacancy costs less by as much.", "Only the neutral defect was calculated, though in a crystal with a gap a charged one may cost less.", "The values leave out spin–orbit coupling.", "The remaining notes are on the crystal's structure and ground state.", "The gap in r²SCAN+rVV10 is typically 20 to 30% too narrow, by our tests."], "structure": {"cell": {"a": 6.794, "b": 7.002, "c": 7.706, "alpha": 94.4, "beta": 115.46, "gamma": 109.41}, "sites": [["Cs", "2i", 0.2342, 0.1845, 0.3703], ["Sn", "2i", 0.2242, 0.5166, 0.9259], ["S", "2i", 0.1695, 0.6109, 0.6066], ["S", "2i", 0.2217, 0.6971, 0.2066], ["S", "2i", 0.3386, 0.2235, 0.9463]], "relaxed_in": "r²SCAN+rVV10", "starting_structure": "a calculated one from the Materials Project"}, "values": {"formation_energy_with_its_atom_put_in_its_element_eV": 4.41, "the_same_with_no_atom_moved_eV": 4.55, "element_as": "bcc Cs (space group Im-3m)", "change_of_net_moment_muB": 1.0}, "ground_state": {"method": "r²SCAN+rVV10", "program": "dft", "energy_above_hull_meV_per_atom": 0, "magnetic_order": "none"}, "notes_on_the_results": {"notes": ["Relaxing moves the nearest atoms: 9 S by between 0.39 Å inwards and 0.13 Å outwards.", "The crystal's gap in r²SCAN+rVV10 is 2.01 eV, and the vacancy leaves 1.0 empty states about 0.2 eV above the valence band.", "A learned potential (PET-OMat) gave DFT its first guess, and found no other low minimum by pushing the atoms around this vacancy. From the undistorted crystal, DFT reached the same energy."]}, "run_times": {"this_property": ["The learned potential PET-OMat, relaxations of a supercell with a vacancy (59 atoms, 1 defect position): 43 s on 16 vCPUs (AMD EPYC).", "r²SCAN+rVV10 relaxation in a fixed cell, 5 runs (8 k-points): from 53 s (59 atoms, 7 steps) to 2.8 min (59 atoms, spin-polarised, 8 steps) on 16 vCPUs (AMD EPYC), summing to 8.1 min.", "r²SCAN+rVV10 single point, 7 runs (59 atoms, spin-polarised): from 44 s to 75 s (both of those: 8 k-points) on 16 vCPUs (AMD EPYC), summing to 7.8 min.", "r²SCAN+rVV10 single point, 2 runs (10 atoms): 13 s (48 k-points) and 22 s (72 k-points) on 4 vCPUs (AMD EPYC).", "Together these used 4.4 vCPU-hours.", "Its runs, timed or not, include those on the perfect crystal, but not any shared ones behind its element's energy."]}}